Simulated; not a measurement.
{"reaction": "[MnCl₂(H₂O)₄]⁺ + e⁻ ⇌ [MnCl₂(H₂O)₄]", "what": "Reduction of Mn(III) with 2 × chloride, at a net charge of +1, to Mn(II), with no proton", "ligand": {"name": "chloride", "as_a_neutral_molecule": "HCl", "SMILES_without_its_movable_protons,_and_with_its_donors_numbered": "[Cl-:1]"}, "about": "An equilibrium in water at 25 °C and infinite dilution, of the sort that decides what wet etches, cleans and polishes dissolve and keep in solution. A complex here has one central atom, and is given in its lowest form found, with whatever number of bound waters that has. Ions and ligands are crossed to fill series, so many of these species would really precipitate, polymerise or react further, or form too slowly to be seen, and none of that is considered.", "series": ["Reduction of M(III) with 2 × chloride, at a net charge of +1, to M(II), with no proton", "Reduction of Mn(III) with 2 × L, at a net charge of +1, to Mn(II), with no proton", "Reduction of Mn(III) with n × chloride, at a net charge of +3 − n, to Mn(II), with no proton", "Reduction of Mn(III) with 2 × chloride, at a net charge of q, to Mn(II), with no proton"], "method": {"solvent": "There are two models of the water, both inside a continuum. The fuller one gives each solute 12 explicit outer waters, beyond any that are bound to its centre. The other has no outer waters. The continuum has no hydrogen bonds, and hydrates small or highly charged ions too weakly, so without outer waters a reaction that neutralises charge is often too favourable by many powers of ten.", "structures": "The learned potential OrbMol-v2, with a cheap continuum and corrections from DFT, searched the number of bound waters, the donors, the protons' places, the shape and the conformation. The lowest forms were then relaxed in B3LYP-D4 by PySCF, in C-PCM water with SMD's radii, with def2-SVP on H to F, def2-TZVP on heavier atoms (less the main groups' f functions), and diffuse functions on N, chalcogens and halogens. They were ranked by their free energy in ωB97M-V, the main method, less 8 kJ/mol for each bound water, which is our estimate of its gain from outer waters. The lowest was given outer waters, as were any close second and any likely form with one or two more bound waters, which may last only among outer ones. The lowest of those was then taken, by that method and the potential's vibrations, or by DFT's own where those were in doubt. It's used in every method. The model with no outer waters uses the form from which that cluster was begun, which needn't be its own lowest. Except under its clusters, a species is described below as it is with no outer waters.", "outer_waters": "The learned potential searched about 250 arrangements of the outer waters on that form, and B3LYP-D4 relaxed the whole of the likeliest cluster in which the solute keeps its protons and ligands. Its vibrations are from one-sided differences of DFT's forces, less the potential's estimate of their anharmonic error. A solute X has the chemical potential of X(H₂O)₁₂, less that of (H₂O)₁₂ at a twelfth of the liquid's concentration. One minimum so stands for the liquid's many arrangements. Bound waters may come off as it relaxes, which leaves more than 12 outer ones, and those further ones are subtracted at water's own chemical potential. The solute's conformation isn't searched again among the waters, so it may keep an inner hydrogen bond that they would really open. A free ligand, or an ion with only water's ligands, usually has the mean of two or three independent searches. Any CCSD(T) value with outer waters is ωB97M-V's, plus what CCSD(T) changes in the reaction without them, in which each proton is for this counted as H₃O⁺ less H₂O. There is none if a species has another form among the waters.", "free_energies": "All methods share the terms for nuclear motion: a rigid rotor with B3LYP-D4's unscaled harmonic vibrations, from differences of its forces, with Grimme's free-rotor entropy for modes under about 100 cm⁻¹. Small imaginary wavenumbers, which waters' nearly free turns often give, count as real. The terms include the spin's multiplicity and the symmetry number, which for a complex and its clusters is that of its donors on the nearest ideal polyhedron, halved if it's chiral and its ligand isn't. A linear complex has the whole molecule's, if that is larger. Other forms, conformers and orbital degeneracy aren't counted. Solutes are at 1 mol/L, and water is the pure liquid.", "stand_ins": "So it searched again, with a closed-shell element standing in for the centre, for the forms of [MnCl₂(H₂O)₄]⁺. DFT relaxed both results with the real element, and the second was taken if it was clearly lower or a new form.", "energies": "Final energies are single points by PySCF, in the def2-TZVPD basis with density fitting, in SMD's continuum of water at 25 °C, with SMD18's radii for Br and I and at least 2 Å for each metal. Elements past Kr have def2's scalar-relativistic core potentials, and there is no other relativity, no spin–orbit coupling and no counterpoise correction. The second continuum is C-PCM, with 1.2 times the van der Waals radii (1.32 Å for H, and at least 2.4 Å for metals) and no surface tensions. The values in a vacuum are on the same structures. There most ions with two or more negative charges don't bind their last electrons, which only the basis holds in. Open shells are unrestricted. Several fillings of the centre's open shell were tried where its levels lie close.", "water": "With outer waters, a water molecule's chemical potential is the step from (H₂O)₁₂ to (H₂O)₁₃, by the means of about 16 searches of each. Without them, it's that of one molecule in the continuum, at 55.34 mol/L.", "protons": "With outer waters, the proton's chemical potential is calculated, as the step from (H₂O)₁₂ to H⁺(H₂O)₁₂. Without them it isn't calculated: its hydration free energy is −1112.5 kJ/mol, which Tissandier and colleagues derived from measurements (as given by Kelly, Cramer and Truhlar, J. Phys. Chem. B 111, 408).", "electrons": "The electron is at the standard hydrogen electrode, with H₂ gas at 1 bar calculated in the same method.", "properties": "Charges, spins and Wiberg's bond orders are of ωB97M-V's orbitals in SMD, in intrinsic atomic orbitals that are built on the free atoms' Hartree–Fock orbitals. The frontier levels are that calculation's too, where the lowest empty one is often a diffuse state, and the dipole is about the centre of mass.", "tests": "Of 464 species that were searched again with twice the starts, 13 came out over 14 kJ/mol lower with outer waters, which is 2.5 powers of ten in a constant, and 13 as much higher. The largest fall was 25 kJ/mol. Of 925 searches of outer waters on ions that had several, 1 ended over 25 kJ/mol above their middle one, or the lower of two. Such a stray is left out, but wouldn't be noticed in a complex with a ligand, which nearly always has only one. In 189 reactions with no outer waters, ωB97M-V/def2-QZVPPD was 2.9 kJ/mol from the main method on average (4.2% of their free energies' mean size). In 189 reactions with no outer waters, ωB97M-V by Psi4 was 0.9 kJ/mol from the main method on average (1.3% of their free energies' mean size).", "runs": "The runs below include those on rival forms, whose warnings needn't apply to the forms that are used."}, "results": [{"model": "with 12 outer waters", "equation": "[MnCl₂(H₂O)₄]⁺ + e⁻ ⇌ [MnCl₂(H₂O)₄]", "known_error": "Against 76 potentials that were measured, or follow from measured constants, ωB97M-V's values with 12 outer waters were 0.20 V off on average (34% of their mean size), with a mean error of +0.12. The other methods' average misses were: PBE0-D3(BJ) 0.19, r²SCAN-D4 0.31, CCSD(T) 0.08 (on 12). Between like-charged cases that differ only in the ion or the ligand, the 104 changes were off by 35% of their measured mean size, and 96% of the 83 of 0.2 V or more had the right sign. Within one oxidation state, the 46 changes were off by 14% of their measured mean size, and 100% of the 35 of 0.2 V or more had the right sign. The check of ωB97M-V, whose marks were 0.3 V, 50% and 85%, was passed. For the 4 with this case's charges, the mean error was +0.19. For the 7 with this ion, the mean error was +0.19, with a standard deviation of 0.16. For the 6 with this ligand, the mean error was +0.02, with a standard deviation of 0.19.", "scatter": "Independent searches of one solute's outer waters scatter by about 6 kJ/mol, which here is a standard deviation of about 0.08 in the value.", "standard potential against the hydrogen electrode, in V": {"ωB97M-V": 1.67, "PBE0-D3(BJ)": 1.62, "r²SCAN-D4": 1.05}, "agreement": "The 3 methods agree in sign, and span 0.62, or 37% of ωB97M-V's value. They share the structures and the model of the water, whose errors aren't in that spread."}, {"model": "with no outer waters", "equation": "[MnCl₂(H₂O)₄]⁺ + e⁻ ⇌ [MnCl₂(H₂O)₄]", "known_error": "Against 76 potentials that were measured, or follow from measured constants, ωB97M-V's values with no outer waters were 0.47 V off on average (83% of their mean size), with a mean error of +0.43. The other methods' average misses were: PBE0-D3(BJ) 0.36, r²SCAN-D4 0.27, LC-ωPBE-D3(BJ) 0.44, CCSD(T) 0.29 (on 12). Between like-charged cases that differ only in the ion or the ligand, the 104 changes were off by 29% of their measured mean size, and 99% of the 83 of 0.2 V or more had the right sign. Within one oxidation state, the 46 changes were off by 18% of their measured mean size, and 100% of the 35 of 0.2 V or more had the right sign. The check of ωB97M-V, whose marks were 0.3 V, 50% and 85%, was missed. For the 4 with this case's charges, the mean error was +0.48. For the 7 with this ion, the mean error was +0.57, with a standard deviation of 0.27. For the 6 with this ligand, the mean error was +0.51, with a standard deviation of 0.38.", "standard potential against the hydrogen electrode, in V": {"ωB97M-V": 1.78, "PBE0-D3(BJ)": 1.46, "r²SCAN-D4": 0.97, "LC-ωPBE-D3(BJ)": 1.57}, "agreement": "The 4 methods agree in sign, and span 0.81, or 46% of ωB97M-V's value. They share the structures and the model of the water, whose errors aren't in that spread.", "in_another_continuum": {"ωB97M-V in C-PCM": 2.0}}], "free_energy's_parts_kJ_per_mol, with H₂ as the reductant": {"ωB97M-V energy in a vacuum": 796.8, "ωB97M-V SMD solvation": 178.3, "the protons' cited hydration": -1112.5, "B3LYP-D4 nuclear motion, with spin and symmetry": -34.0, "total with no outer waters": -171.5, "ωB97M-V change to the model with outer waters": 10.5, "total with 12 outer waters": -161.0}, "species": [{"species": "[MnCl₂(H₂O)₄]⁺", "spin": "quintet", "spins_tried": ["quintet"], "ωB97M-V_⟨S²⟩": 6.077, "coordination_number": 6, "shape": "octahedral", "opposite_each_other": ["Cl and Cl", "H₂O and H₂O", "H₂O and H₂O"], "bonds_to_the_centre": [{"donor": "Cl", "B3LYP-D4_lengths_Å": [2.24, 2.241], "ωB97M-V_bond_orders": [0.58, 0.58]}, {"donor": "H₂O", "B3LYP-D4_lengths_Å": [2.133, 2.135, 2.137, 2.141], "ωB97M-V_bond_orders": [0.22, 0.22, 0.22, 0.22]}], "ωB97M-V_charges_e": {"Mn": 1.57, "Cl, on average": -0.54, "H₂O, on average": 0.13}, "ωB97M-V_spin_on_the_centre": 3.96, "most_positive_proton": {"on": "O", "ωB97M-V_charge_e": 0.442, "B3LYP-D4_bond_length_Å": 0.973}, "ωB97M-V_levels_eV": {"highest filled": -10.965, "lowest empty": -2.759}, "ωB97M-V_dipole_D": 4.62, "ωB97M-V_SMD_solvation_energy_kJ_per_mol": -311.8, "B3LYP-D4_zero_point_energy_kJ_per_mol": 264.4, "symmetry_number": 8, "searched": {"relaxations by the learned potential": 264, "constitutions ranked by DFT": 12, "forms that DFT began to relax": 14}, "B3LYP-D4_harmonic_wavenumbers_cm⁻¹": "47 80 87 102 113 120 138 147 149 162 166 167 180 188 284 339 343 346 380 400 430 432 443 600 611 620 648 1577 1584 1586 1590 3727 3730 3731 3733 3803 3804 3805 3805", "B3LYP-D4_atoms_Å": "Mn 0.000 0.000 0.000; Cl 2.128 0.657 -0.235; Cl -2.133 -0.646 0.237; O 0.656 -1.986 0.455; O 0.077 0.499 2.072; O -0.103 -0.462 -2.084; O -0.661 1.991 -0.399; H 1.504 -2.269 0.072; H 0.029 -2.705 0.267; H 0.936 0.388 2.516; H -0.574 0.061 2.646; H 0.730 -0.715 -2.518; H -0.752 -1.138 -2.342; H -0.045 2.565 -0.886; H -1.517 2.078 -0.852", "its_clusters_with_outer_waters": [{"hydrogen_bonds_given_to_the_outer_waters": 8, "hydrogen_bonds_taken_from_them": 2, "ωB97M-V_charge_on_them_e": 0.54, "B3LYP-D4_bonds_to_the_centre_Å": {"Cl": [2.279, 2.32], "H₂O": [1.958, 1.992, 2.201, 2.317]}, "ωB97M-V_chemical_potential_less_that_with_no_outer_waters_kJ_per_mol": -23.3}], "the_first_cluster's_B3LYP-D4_atoms_Å": "Mn 0.000 0.000 0.000; Cl 2.133 0.801 0.077; Cl -2.128 -0.915 -0.124; O 0.722 -2.073 0.740; O -0.268 0.487 1.877; O 0.354 -0.573 -1.875; O -0.707 1.970 -0.682; H 1.053 -2.572 -0.039; H 0.017 -2.619 1.167; H 0.571 0.526 2.436; H -0.911 -0.090 2.426; H 0.998 -1.335 -1.918; H -0.435 -0.804 -2.442; H -0.361 2.212 -1.579; H -1.676 2.151 -0.739; O 4.307 -2.203 -0.222; H 4.889 -2.974 -0.150; H 3.948 -2.068 0.685; O -1.742 -0.977 3.391; H -2.685 -0.679 3.408; H -1.725 -1.868 2.981; O 2.012 -2.643 -1.613; H 2.086 -3.394 -2.220; H 2.906 -2.517 -1.197; O -0.084 2.606 -3.264; H 0.541 1.980 -3.658; H -0.980 2.272 -3.523; O -1.253 -3.418 2.090; H -0.980 -4.171 2.639; H -1.964 -3.761 1.526; O -3.364 2.568 -1.049; H -3.919 2.101 -0.383; H -3.578 3.509 -0.962; O -2.632 1.630 -3.621; H -2.976 1.896 -2.741; H -2.424 0.676 -3.541; O -4.571 0.896 0.819; H -3.888 0.253 0.535; H -5.405 0.543 0.470; O -4.265 0.094 3.492; H -4.982 -0.521 3.711; H -4.471 0.412 2.583; O 1.864 0.442 3.441; H 2.352 -0.349 3.104; H 1.573 0.198 4.333; O -1.744 -1.061 -3.447; H -2.378 -1.679 -3.048; H -1.525 -1.441 -4.313; O 2.982 -1.798 2.237; H 3.079 -2.558 2.832; H 2.130 -1.951 1.754"}, {"species": "[MnCl₂(H₂O)₄]", "spin": "sextet", "spins_tried": ["sextet"], "ωB97M-V_⟨S²⟩": 8.752, "coordination_number": 6, "shape": "octahedral", "opposite_each_other": ["Cl and Cl", "H₂O and H₂O", "H₂O and H₂O"], "bonds_to_the_centre": [{"donor": "Cl", "B3LYP-D4_lengths_Å": [2.454, 2.468], "ωB97M-V_bond_orders": [0.27, 0.26]}, {"donor": "H₂O", "B3LYP-D4_lengths_Å": [2.267, 2.268, 2.275, 2.276], "ωB97M-V_bond_orders": [0.13, 0.13, 0.13, 0.13]}], "ωB97M-V_charges_e": {"Mn": 1.37, "Cl, on average": -0.82, "H₂O, on average": 0.07}, "ωB97M-V_spin_on_the_centre": 4.79, "most_positive_proton": {"on": "O", "ωB97M-V_charge_e": 0.427, "B3LYP-D4_bond_length_Å": 0.971}, "ωB97M-V_levels_eV": {"highest filled": -8.655, "lowest empty": 0.46}, "ωB97M-V_dipole_D": 4.9, "ωB97M-V_SMD_solvation_energy_kJ_per_mol": -133.6, "B3LYP-D4_zero_point_energy_kJ_per_mol": 254.6, "symmetry_number": 8, "searched": {"relaxations by the learned potential": 264, "constitutions ranked by DFT": 14, "forms that DFT began to relax": 10}, "other_forms": [{"form": "[MnCl₂(H₂O)₃]", "spin": "sextet", "shape": "trigonal bipyramidal", "donors": {"Cl": 2, "H₂O": 3}, "free_energy_above_it_with_no_outer_waters_kJ_per_mol": {"ωB97M-V": 1.2, "PBE0-D3(BJ)": -3.5, "r²SCAN-D4": -0.4, "LC-ωPBE-D3(BJ)": -4.3}}, {"form": "[MnCl₂(H₂O)₂]", "spin": "sextet", "shape": "tetrahedral", "donors": {"Cl": 2, "H₂O": 2}, "free_energy_above_it_with_no_outer_waters_kJ_per_mol": {"ωB97M-V": 5.5, "PBE0-D3(BJ)": -3.9, "r²SCAN-D4": 3.3, "LC-ωPBE-D3(BJ)": -5.9}}], "B3LYP-D4_harmonic_wavenumbers_cm⁻¹": "25i 60 60 62 80 95 103 103 108 111 126 130 132 175 199 256 258 259 270 323 344 348 354 477 489 492 514 1568 1572 1573 1574 3749 3751 3752 3752 3828 3829 3829 3830", "B3LYP-D4_atoms_Å": "Mn 0.000 0.000 0.000; Cl -2.398 -0.215 -0.474; Cl 2.418 0.209 0.448; O -0.408 1.413 1.726; O -0.095 -1.736 1.455; O 0.484 -1.444 -1.691; O 0.124 1.776 -1.416; H -0.126 -1.433 -2.446; H 0.988 1.903 -1.841; H -0.745 -2.423 1.237; H 0.340 1.997 1.930; H 0.749 -2.204 1.562; H -0.522 1.775 -2.141; H 1.368 -1.322 -2.074; H -1.172 2.002 1.618", "its_clusters_with_outer_waters": [{"hydrogen_bonds_given_to_the_outer_waters": 8, "hydrogen_bonds_taken_from_them": 9, "ωB97M-V_charge_on_them_e": 0.15, "B3LYP-D4_bonds_to_the_centre_Å": {"Cl": [2.576, 2.662], "H₂O": [2.181, 2.224, 2.233, 2.242]}, "ωB97M-V_chemical_potential_less_that_with_no_outer_waters_kJ_per_mol": -19.9}], "the_first_cluster's_B3LYP-D4_atoms_Å": "Mn 0.000 0.000 0.000; Cl -2.570 0.021 -0.694; Cl 2.498 0.079 0.626; O -0.572 1.201 1.783; O -0.326 -1.780 1.216; O 0.506 -1.180 -1.828; O 0.236 1.903 -1.161; H -0.284 -1.511 -2.326; H 1.125 1.933 -1.590; H -1.260 -1.995 1.447; H 0.187 1.732 2.126; H 0.141 -2.641 1.064; H -0.433 2.032 -1.887; H 1.025 -0.679 -2.507; H -1.272 1.860 1.561; O 1.873 0.181 -3.768; H 2.580 -0.321 -4.202; H 2.319 0.889 -3.245; O 2.879 1.920 -1.949; H 3.041 1.401 -1.134; H 3.084 2.863 -1.724; O -3.024 -2.039 1.693; H -3.178 -1.438 0.935; H -3.428 -2.880 1.429; O 0.859 4.193 0.241; H 0.477 3.424 -0.248; H 0.141 4.837 0.339; O 3.206 4.516 -1.160; H 2.349 4.555 -0.671; H 3.121 5.164 -1.875; O 2.626 -2.765 -0.986; H 2.960 -2.046 -0.417; H 1.842 -2.340 -1.405; O 1.076 -4.084 0.841; H 0.575 -4.779 0.386; H 1.698 -3.724 0.159; O 1.692 2.655 2.405; H 1.466 3.307 1.703; H 2.211 1.971 1.937; O -2.628 2.809 0.870; H -2.828 2.085 0.244; H -2.281 3.524 0.313; O -1.722 -1.719 -3.309; H -2.280 -1.245 -2.664; H -1.454 -1.029 -3.958; O -1.710 2.107 -3.021; H -1.382 1.532 -3.753; H -2.288 1.520 -2.498; O -0.641 0.350 -4.850; H -0.655 0.477 -5.810; H 0.310 0.329 -4.585"}], "run_times": ["a search by a learned potential (OrbMol-v2, with a cheap continuum), with single points and forces by B3LYP-D4 in C-PCM water in PySCF, 2 runs (15 to 18 atoms): 153 to 266 s each on 8 vCPUs (AMD EPYC).", "relaxation of the likeliest forms by B3LYP-D4 in C-PCM water, in PySCF, 4 runs (15 to 18 atoms): 409 to 722 s each on 8 vCPUs (AMD EPYC, Intel Xeon).", "a search by a learned potential (OrbMol-v2, with a cheap continuum and a closed-shell stand-in for the centre), with single points and forces by B3LYP-D4 in C-PCM water in PySCF (15 atoms): 240 s on 8 vCPUs (AMD EPYC).", "a search by a learned potential (OrbMol-v2, with a cheap continuum), with single points by B3LYP-D4 in C-PCM water in PySCF, 2 runs (3 to 15 atoms): 18 to 156 s each on 8 vCPUs (AMD EPYC, Intel Xeon).", "relaxation of the likeliest forms by B3LYP-D4 in C-PCM water, in PySCF (3 atoms): 17 s on 4 vCPUs (AMD EPYC).", "vibrations by B3LYP-D4 in C-PCM water, in PySCF, 3 runs (2 to 9 atoms): 5 to 204 s each on 4 vCPUs (AMD EPYC).", "def2-TZVPD single points in PySCF, in four functionals in SMD water, and in ωB97M-V also in C-PCM and a vacuum, 13 runs (2 to 18 atoms): 5 to 564 s each on 4 vCPUs (AMD EPYC, Intel Xeon).", "vibrations by B3LYP-D4 in C-PCM water, in PySCF, 3 runs (12 to 15 atoms): 212 to 287 s each on 16 vCPUs (AMD EPYC, Intel Xeon).", "a search of outer waters by a learned potential (OrbMol-v2, with a cheap continuum), 2 runs (51 atoms): 419 to 752 s each on 32 vCPUs (AMD EPYC, Intel Xeon).", "relaxation with outer waters by B3LYP-D4 in C-PCM water, in PySCF, 2 runs (51 atoms): 1,071 to 1,587 s each on 16 vCPUs (AMD EPYC).", "vibrations with outer waters by B3LYP-D4 in C-PCM water, in PySCF, 6 runs (51 atoms): 1,356 to 2,595 s each on 32 vCPUs (AMD EPYC).", "def2-TZVPD single points in PySCF, in three functionals in SMD water, 2 runs (51 atoms): 1,527 to 1,970 s each on 16 vCPUs (AMD EPYC).", "relaxation by B3LYP-D4 in C-PCM water, in PySCF (2 atoms): 17 s on 4 vCPUs (AMD EPYC)."]}